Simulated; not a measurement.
{"formula": "CsYZnSe3", "space_group": "Cmcm", "property": "the band gap in LAK, TASK, mTASK or HLE17, semilocal stand-ins for a hybrid", "method": {"name": "a meta-GGA made for gaps, starting from the crystal as relaxed in r²SCAN+rVV10", "program": "VASP 6.6.1", "settings": {"functional": "TASK"}, "run_in": "TASK", "in_general": "Each meta-GGA is self-consistent on the ground state's structure and magnetic order, without spin–orbit coupling. In our tests against measured gaps, mean errors for s–p semiconductors and wide-gap insulators were: TASK +0.1 and −0.5 eV, mTASK +0.4 and +0.5, LAK −0.2 and −2.4, HLE17 −0.3 and −1.7, and r²SCAN −0.6 and −2.5. All were low for oxides with empty d shells, and TASK averaged −0.7 in oxides and fluorides. VASP gives the levels, and our own scripts find the band edges. Any check in GPAW calls Libxc through a wrapper of our own for LAK and HLE17, and makes some of its PAW files afresh."}, "structure": {"cell": {"a": 4.129, "b": 15.784, "c": 10.908}, "sites": [["Cs", "4c", 0, 0.2589, 0.25], ["Y", "4a", 0, 0, 0], ["Zn", "4c", 0, 0.5409, 0.25], ["Se", "4c", 0, 0.946, 0.25], ["Se", "8f", 0, 0.3807, 0.5587]], "relaxed_in": "r²SCAN+rVV10", "starting_structure": "a measured one from the Crystallography Open Database"}, "values": {"band_gap_in_TASK_in_eV": 3.48, "excess_of_the_least_direct_gap_over_the_band_gap_in_TASK_in_eV": 0.03}, "notes_on_the_results": {"notes": ["Band gap in TASK, by VASP, on the structure that r²SCAN+rVV10 gave: 3.48 eV, indirect, from Γ to the zone-boundary point k = (0, 1, 0). The least direct gap is 3.51 eV, at Γ. Here k is in the reciprocal axes of the conventional cell.", "Band gap in r²SCAN+rVV10 itself, by our DFT code in the ground state: 2.55 eV, indirect, from Γ to the zone-boundary point k = (0, 1, 0)."]}, "run_times": {"this_calculation": ["VASP, TASK ground state and band-edge search (12 atoms, 48 k-points): 4.8 min on 16 vCPUs (Intel Xeon)."]}}